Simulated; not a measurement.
{"formula": "DyMg", "space_group": "Pm-3m", "property": "plasma frequency and Fermi velocity", "method": {"name": "r²SCAN", "program": "Our DFT code and BoltzTraP2 26.3.1", "known_error": "In our tests on 28 metals, its plasma frequencies missed the measured ones by 13% in the median and were mostly too high, most of all in the magnets Fe and FeSn, at 1.7 and 2.6 times the measured."}, "notes": ["BoltzTraP2 interpolated the bands from 330 irreducible k-points. The sums over the Fermi surface are at 300 K, without spin–orbit coupling. The plasma frequency is Drude's, unscreened. All electrons are taken to have one mean free path λ, which isn't calculated. Correlations that make electrons heavier are left out.", "The remaining notes are on the crystal's structure and ground state.", "Dy is calculated as trivalent, with its 4f electrons held in the core, so their moment and levels are left out. Its PAW file is pslibrary's, regenerated with an added f projector that was set by agreement with VASP."], "caution": "The crystal's structure or ground state is in some doubt; see the notes after the results.", "values": {"plasma_frequency_eV": 4.12, "rms_fermi_velocity_1e5_m_per_s": 3.75, "resistivity_times_mean_free_path_1e-16_ohm_m2": 11.5}, "structure": {"cell": {"a": 3.789}, "sites": [["Dy", "1a", 0, 0, 0], ["Mg", "1b", 0.5, 0.5, 0.5]], "relaxed_in": "r²SCAN", "starting_structure": "a measured one from the Crystallography Open Database"}, "ground_state": {"method": "r²SCAN", "program": "our DFT code", "energy_above_hull_meV_per_atom": 0, "magnetic_order_without_4f_moments": "none"}, "notes_on_the_results": {"notes": ["On their own k-mesh, these sums have 1.26 states per eV and atom at the Fermi level.", "The remaining notes are on the crystal's structure and ground state.", "Learned potentials relaxed some other structures of this formula and put them higher, and DFT didn't calculate them, so one may still be lower."]}, "run_times": {"this_property": ["Our DFT code, r²SCAN single point with band energies, 5 runs (2 atoms, 864 k-points): from 5 s (bands at 60 k-points) to 10 s (bands at 330 k-points) on 4 vCPUs (AMD EPYC), summing to 38 s.", "BoltzTraP2, band interpolation and Boltzmann transport, 3 runs (2 atoms, 3 bands): from 3 s (60 irreducible k-points) to 5 s (330 irreducible k-points) on 4 vCPUs (Intel Xeon), summing to 12 s.", "Together these used 3.3 vCPU-minutes."]}}